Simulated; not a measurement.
{"formula": "Pu2H3Cl", "space_group": "P-3m1", "property": "electric field gradients and quadrupole couplings", "method": {"name": "r²SCAN", "program": "dft", "known_error": "In our tests on 74 crystals, none a known magnet or with a U, 83 quadrupole couplings lay typically 10% from the measured ones, but small ones can be far off, and in four salts with nearly degenerate d orbitals Fe's Mössbauer splittings were mostly 1.6 to 3 times too large."}, "notes": ["The gradients are for atoms at rest. Vzz is the tensor's principal value of largest size. A coupling is the size of eQVzz/h, for the isotope's tabulated quadrupole moment Q (Stone, IAEA, INDC(NDS)-0833, 2021). A site's number counts its element's sites in the structure's order.", "Spin–orbit coupling is left out, which can move the gradients at and beside Pu. In our tests it moved some heavy elements' by next to nothing, and Bi's in Bi₂Se₃ by over half.", "The gradients are those of the magnetic state, whose order, uneven filling of the orbitals or slight distortion can give a site a gradient or an asymmetry that the structure's symmetry forbids. Where it makes a site's atoms differ, the largest is given. An NQR line leaves out the hyperfine field of that order, which would split it.", "Our tests had no ²H.", "The remaining notes are on the crystal's structure and ground state.", "A partly filled 5f shell has several states in r²SCAN, and a calculation can end in one that is up to 0.1 eV per atom above the lowest, with another gap and another ranking of the magnetic orders. In our tests, r²SCAN's volumes for metals with moments on plutonium ran from 6% too small to 10% too large.", "The ground state's moments on plutonium are the spins alone, without the orbital moments that spin–orbit coupling brings. The real moments on plutonium, and their order, may be quite different, and in many such metals they vanish.", "DFT can miss strong correlation in the 5f bands of plutonium, so the real states at the Fermi level may be quite different.", "r²SCAN can give a metal moments that are too large, or that the real one lacks, and can choose the wrong order."], "values": {"sites": {"Pu": {"Vzz_1e21_V_per_m2": null}, "H1": {"Vzz_1e21_V_per_m2": -0.02}, "H2": {"Vzz_1e21_V_per_m2": -0.2, "asymmetry": 0.0, "isotope": "2H", "quadrupole_coupling_size_MHz": 0.014, "highest_NQR_line_MHz": 0.01}, "Cl": {"Vzz_1e21_V_per_m2": 1.18, "asymmetry": 0.0, "Vzz_axis": "along c (towards a neighbouring H)", "isotope": "35Cl", "quadrupole_coupling_size_MHz": 2.34, "highest_NQR_line_MHz": 1.17}}}, "structure": {"cell": {"a": 3.914, "c": 6.68}, "sites": [["Pu", "2d", "1/3", "2/3", 0.199], ["H", "1a", 0, 0, 0], ["H", "2d", "1/3", "2/3", 0.8481], ["Cl", "1b", 0, 0, 0.5]], "relaxed_in": "r²SCAN", "starting_structure": "a calculated one from the Alexandria database"}, "ground_state": {"method": "r²SCAN", "program": "dft", "energy_above_hull_meV_per_atom": 58, "magnetic_order": "antiferromagnetic"}, "notes_on_the_results": {"notes": ["In 10²¹ V/m², Vzz comes out as +2.4 (asymmetry 0.00) at Pu. That isn't given as a value, since the f shell may be partly filled, and this calculation can't be relied on for which of its orbitals are filled.", "By Löwdin's projections, Cl's p orbital along the axis of Vzz holds 1.72 electrons, and the two across it 1.76 each on average. These counts move charge from anions to cations, so they compare only between sites with like neighbours, and to about 0.03 electron. In our tests an imbalance of under 0.2 electron followed the gradient poorly.", "At H1 and H2, a coarser mesh of k-points may change the gradient by up to a quarter, or by 0.04 × 10²¹ V/m² where it is small.", "At H1 the asymmetry comes out as 0.00, and 2H's coupling and highest NQR line as 0.0014 and 0.0011 MHz. Only Vzz is given as a value, and it shows only that the gradient is near zero, since in a metal so small a one may be mostly the k-mesh's noise."]}, "run_times": {"this_property": ["r²SCAN single point with electric field gradients, 2 runs (12 atoms, spin-polarised): 33 s (676 k-points) and 51 s (1,280 k-points) on 16 vCPUs (Intel Xeon).", "r²SCAN single point (12 atoms, 676 k-points, spin-polarised): 13 s on 16 vCPUs (AMD EPYC).", "Together these used 26 vCPU-minutes."]}}